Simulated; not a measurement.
{"formula": "ScRuSb", "space_group": "Pnma", "property": "electric field gradients and quadrupole couplings", "method": {"name": "r²SCAN", "program": "dft", "known_error": "In our tests on 74 crystals, 83 quadrupole couplings of various elements lay typically 10% from the measured ones, and within 25% four times in five, though small ones can be far off."}, "notes": ["The gradients are for atoms at rest. Vzz is the tensor's principal value of largest size. A coupling is the size of eQVzz/h, for the isotope's tabulated quadrupole moment Q (Stone, IAEA, INDC(NDS)-0833, 2021).", "Spin–orbit coupling is left out, which can move the gradients at and beside Sb. In our tests it moved some heavy elements' by next to nothing, and Bi's in Bi₂Se₃ by over half."], "caution": "Some of these results are doubtful; see the notes after them.", "structure": {"cell": {"a": 6.837, "b": 4.475, "c": 7.509}, "sites": [["Sc", "4c", 0.0057, 0.25, 0.2104], ["Ru", "4c", 0.3491, 0.25, 0.9469], ["Sb", "4c", 0.2287, 0.25, 0.6113]], "relaxed_in": "r²SCAN", "starting_structure": "a calculated one from the Alexandria database"}, "values": {"sites": {"Sc": {"Vzz_1e21_V_per_m2": -3.17, "asymmetry": 0.39, "isotope": "45Sc", "quadrupole_coupling_size_MHz": 16.9, "highest_NQR_line_MHz": 3.56}, "Ru": {"Vzz_1e21_V_per_m2": -6.98, "asymmetry": 0.89, "isotope": "101Ru", "quadrupole_coupling_size_MHz": 77.7, "highest_NQR_line_MHz": 20.9}, "Sb": {"Vzz_1e21_V_per_m2": 8.87, "asymmetry": 0.1, "Vzz_axis": "at 82° to its shortest bond (to Ru)", "isotope": "121Sb", "quadrupole_coupling_size_MHz": 116, "highest_NQR_line_MHz": 34.9}}}, "ground_state": {"method": "r²SCAN", "program": "dft", "energy_above_hull_meV_per_atom": 51, "magnetic_order": "none"}, "notes_on_the_results": {"notes": ["Among the atoms of Sb, Vzz lies along 2 different directions.", "By Löwdin's projections, Sb's p orbital along the axis of Vzz holds 1.20 electrons, and the two across it 1.22 each on average. These counts move charge from anions to cations, so they compare only between sites with like neighbours, and to about 0.03 electron. In our tests an imbalance of under 0.2 electron followed the gradient poorly.", "At Sc and Ru, a coarser mesh of k-points may change the gradient by up to a quarter, or by 0.04 × 10²¹ V/m² where it is small.", "Where the asymmetry is near 1, Vzz's sign and axis say little."]}, "run_times": {"this_property": ["r²SCAN single point with electric field gradients, 2 runs (12 atoms): 5 s (400 k-points) and 9 s (840 k-points) on 16 vCPUs (AMD EPYC).", "r²SCAN single point (12 atoms, 400 k-points): 20 s on 16 vCPUs (Intel Xeon).", "Together these used 9.1 vCPU-minutes."]}}